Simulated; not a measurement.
{"formula": "BaSrSn", "space_group": "Pnma", "property": "elastic stiffness", "method": {"name": "r²SCAN, from the stresses under strains of about 1% with the atoms relaxed, at 0 K", "program": "dft", "known_error": "In our tests of r²SCAN on semiconductors and insulators without moments, the bulk modulus was typically 6% from the measured one (167 crystals), and the shear modulus 4%, mostly too high (57). The strained cells have tetrahedra with Blöchl's correction."}, "notes": ["The constants are the independent ones, in Voigt's notation, with x along a and y in the plane of a and b.", "The first three moduli are a polycrystal's, as Hill's means of Reuss's and Voigt's bounds, and they give the sound speeds and the Debye temperature. The hydrostatic bulk modulus is a single crystal's, in the limit of zero pressure. The minimum conductivity is Cahill's estimate of what vibrations alone would carry in the same solid fully disordered, at high temperature, and isn't the crystal's.", "An elastically stable crystal can still have unstable vibrations.", "The values leave out spin–orbit coupling."], "caution": "The crystal's structure or ground state is in some doubt; see the notes after the results.", "values": {"bulk_modulus_GPa": 20.3, "shear_modulus_GPa": 10.9, "young_modulus_GPa": 27.7, "poisson_ratio": 0.27, "elastically_stable": true, "elastic_constants_GPa": {"C11": 20.2, "C12": 16.9, "C13": 10.4, "C22": 43.4, "C23": 19.3, "C33": 45.3, "C44": 7.6, "C55": 14.1, "C66": 17.2}, "density_g_per_cm3": 4.62, "hydrostatic_bulk_modulus_GPa": 18.1, "bulk_modulus_bounds_GPa": [18.1, 22.5], "shear_modulus_bounds_GPa": [9.9, 11.9], "universal_anisotropy_index": 1.3, "bulk_over_shear_modulus": 1.86, "young_moduli_along_x_y_z_GPa": [13.4, 26.4, 36.1], "linear_compressibilities_along_x_y_z_per_TPa": [42.3, 1.31, 11.8], "longitudinal_sound_speed_km_per_s": 2.74, "transverse_sound_speed_km_per_s": 1.54, "mean_sound_speed_km_per_s": 1.71, "debye_temperature_K": 147, "minimum_lattice_thermal_conductivity_W_per_m_K": 0.27}, "structure": {"cell": {"a": 8.239, "b": 5.645, "c": 10.618}, "sites": [["Ba", "4c", 0.1676, 0.25, 0.0782], ["Sr", "4c", 0.0168, 0.25, 0.6801], ["Sn", "4c", 0.2336, 0.25, 0.3985]], "relaxed_in": "r²SCAN", "starting_structure": "a calculated one from the Open Quantum Materials Database"}, "ground_state": {"method": "r²SCAN", "program": "dft", "energy_above_hull_meV_per_atom": 73, "magnetic_order": "none"}, "notes_on_the_results": {"notes": ["The remaining notes are on the crystal's structure and ground state.", "The crystal lies 73 meV per atom above another structure of this formula, one built by analogy with a form of BaCaSn, in space group Pnma too but with its atoms arranged differently.", "In r²SCAN, a gap as narrow as this crystal's is often half the real one, or less."]}, "run_times": {"this_property": ["r²SCAN relaxation in a fixed cell for the elastic constants, 7 runs (12 atoms, 756 k-points): from 42 s (2 steps) to 2.1 min (4 steps) on 16 vCPUs (AMD EPYC), summing to 9.3 min.", "r²SCAN single point for the elastic constants (12 atoms, 756 k-points): 31 s on 16 vCPUs (AMD EPYC).", "Together these used 2.6 vCPU-hours."]}}